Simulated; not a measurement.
{"conductor": "RuAl (CsCl type)", "boundary": "Σ5 (310)[001] symmetric tilt boundary", "disorientation_deg": 36.9, "guest": "Zn in place of Ru", "series": ["The resistance that guests add to the Σ5 (310)[001] symmetric tilt boundary of RuAl (CsCl type)", "The resistance that Zn adds to conductors' grain boundaries"], "method": "Landauer transmission at zero bias between two semi-infinite perfect crystals, from plane-wave PAW DFT in our DFT code, in r²SCAN, PBEsol and LAK (the meta-GGA of Lebeda, Aschebrock and Kümmel), all on one structure. The junction's potential comes from a slab of 102 atoms, with about 15 Å or more of each crystal, k-points that span 38 Å or more, a Gaussian smearing of 0.1 eV and no search for lower electronic states. Each crystal's potential comes from a bulk run of its own. The plane waves fade out smoothly around 450 eV in r²SCAN, 360 eV in PBEsol and 570 eV in LAK. The conductance per area, G, is averaged over the electrons' energies at 300 K, with the atoms at rest, and is summed over 841 inequivalent k-points in r²SCAN, which the program refined. With G₁ and G₂ the perfect crystals' ballistic conductances, the specific resistance is 1/G − (1/G₁ + 1/G₂)/2, a formula that takes the arriving electrons' directions to be randomised. 1 fΩ m² is 10⁻¹⁵ Ω m². Those sizes and methods are of the cell with 3.55 guests per nm². The clean boundary has the same cutoffs, in its own repeat.", "structure_found_by": "The clean boundary is flat, ordered and at 0 K. 759 trials on interatomic potentials, ranked by the learned potential PET-MAD, proposed its forms, at the crystal's own composition. r²SCAN relaxed the best in a periodic bicrystal, whose boundaries are about 13 Å apart, and this is the lowest that ended soundly, or the simplest that ties with it. It was then set between two perfect crystals at r²SCAN's lattice, which were held at the offset of that bicrystal's grains, and r²SCAN relaxed the 18 Å between them again, in a slab with about 7 Å or more of each. At 1.18 guests per nm², a learned potential proposed the guest's sites, r²SCAN relaxed 7 of them, and the lowest sound one was taken. Each denser cell starts from that site in a smaller repeat, with no new search, so it needn't be the lowest form at its coverage, and whether it would form wasn't calculated. Every cell was relaxed as a bicrystal with guests at one of its two boundaries, whose grains could part and slide, and then between perfect crystals as the clean one was. The guests are an ordered array, and not a random one. The dilute guest had no moment over 0.1 μB, so no cell has spin.", "tests": "On 15 ordered grain boundaries in 11 conductors, 25 Å of each crystal in the slab changed the resistance by at most 0.5%. Relaxing a region about 10 Å thicker around each of those boundaries changed its resistance by at most 2%. As a second code, SIESTA with TBtrans repeated 200 of our smaller ordered boundaries in PBEsol, on the same structures and by the same formula. Of those, 95 had a guest, and 183 were drawn at random. It gave no result on 2 more. Our DFT code's whole resistance differed from SIESTA's by a median 1.3%, and by at most 20%. In seven null tests, in which the guest was the host's own atom in a shaken supercell, the resistance came within 1.5% of the clean boundary's, and our margin for a real change is twice that. Without the refined run, what the guests add in the main method moved by a median 0.2% of the clean boundary's resistance, and by at most 3%, in 51 cells of 19 cases. A null test at copper's coherent twin was then 3.6% off, so without that run the margin is 7% at a boundary that reflects under a tenth.", "lab_check": "We found no usable measurement of what a known amount of an impurity adds to a boundary's resistance. On elemental metals' clean boundaries this method missed its lab check, as in earlier studies, since real polycrystals resisted up to several times as much.", "the_dilute_site": {"about": "In r²SCAN, PBEsol and RPBE, on r²SCAN's structures, scaled to each method's lattice, at a fixed length and at 0 K. A negative energy favours the boundary over the guest's lowest such site in the bulk. In 20 tests, twice the area moved such an energy by about 0.04 eV on average (3 to 6% of the mean size), and by 0.2 eV at most. The lab check above isn't of these energies.", "sort": "in place of Ru", "distance_from_the_boundary's_plane_A": 0.14, "segregation_energy_eV": {"r²SCAN": -0.52, "PBEsol": -0.59, "RPBE": -0.59}}, "by_coverage": [{"guests_per_nm2": 1.18, "guests'_spacing_along_their_rows_and_between_those_A": [8.9, 9.5], "doubts": ["Some of these results are doubtful; see the notes after them."], "results": {"r²SCAN": {"specific_resistance_fOhm_m2": 2.18, "conductance_per_fOhm_m2": 0.3397, "perfect_crystal's_ballistic_conductance_per_fOhm_m2": 1.31, "percent_of_channels_reflected": 74.0, "program's_estimate_of_the_k_sum's_error_in_the_conductance_percent": 0.5}, "PBEsol": {"specific_resistance_fOhm_m2": 2.05, "conductance_per_fOhm_m2": 0.356, "perfect_crystal's_ballistic_conductance_per_fOhm_m2": 1.31, "percent_of_channels_reflected": 72.9, "program's_estimate_of_the_k_sum's_error_in_the_conductance_percent": 0.8}, "LAK": {"specific_resistance_fOhm_m2": 2.34, "conductance_per_fOhm_m2": 0.3213, "perfect_crystal's_ballistic_conductance_per_fOhm_m2": 1.3, "percent_of_channels_reflected": 75.3, "program's_estimate_of_the_k_sum's_error_in_the_conductance_percent": 0.5}}, "clean_boundary's_specific_resistance_fOhm_m2": {"r²SCAN": 2.39, "PBEsol": 2.24, "LAK": 2.57}, "added_resistance_fOhm_m2": {"r²SCAN": -0.21, "PBEsol": -0.2, "LAK": -0.23}, "added_as_percent_of_the_clean": {"r²SCAN": -9, "PBEsol": -9, "LAK": -9}, "agreement": "All 3 methods with a value have it lower the resistance, by 9%.", "in_r²SCAN": {"guest's_neighbours_within_1.25_times_its_shortest_bonds_A": {"Al": [2.39, 2.63, 2.73, 2.92], "Ru": [2.5, 2.5, 2.83, 2.83]}, "widening_over_the_clean_boundary_A": 0.01, "grains'_slide_from_the_start_A": 0.07, "largest_change_in_a_distance_under_3.5_A_from_the_start_A": 0.02, "guest's_Bader_charge_e": -0.02}, "notes_on_the_results": {"doubts": ["In r²SCAN and PBEsol and LAK this cell or the clean one lacks the second, refined self-consistent run, so their difference is less sure.", "In the transmission's longer slab r²SCAN leaves a force of 0.11 eV/Å on a relaxed atom."]}}, {"guests_per_nm2": 3.55, "guests'_spacing_along_their_rows_and_between_those_A": [3.0, 9.4], "doubts": ["Some of these results are doubtful; see the notes after them."], "results": {"r²SCAN": {"specific_resistance_fOhm_m2": 2.21, "conductance_per_fOhm_m2": 0.3363, "perfect_crystal's_ballistic_conductance_per_fOhm_m2": 1.31, "percent_of_channels_reflected": 74.3, "program's_estimate_of_the_k_sum's_error_in_the_conductance_percent": 0.9}, "PBEsol": {"specific_resistance_fOhm_m2": 2.09, "conductance_per_fOhm_m2": 0.3506, "perfect_crystal's_ballistic_conductance_per_fOhm_m2": 1.31, "percent_of_channels_reflected": 73.3, "program's_estimate_of_the_k_sum's_error_in_the_conductance_percent": 0.8}, "LAK": {"specific_resistance_fOhm_m2": 2.36, "conductance_per_fOhm_m2": 0.3194, "perfect_crystal's_ballistic_conductance_per_fOhm_m2": 1.3, "percent_of_channels_reflected": 75.5, "program's_estimate_of_the_k_sum's_error_in_the_conductance_percent": 0.8}}, "clean_boundary's_specific_resistance_fOhm_m2": {"r²SCAN": 2.39, "PBEsol": 2.24, "LAK": 2.57}, "added_resistance_fOhm_m2": {"r²SCAN": -0.18, "PBEsol": -0.15, "LAK": -0.21}, "added_as_percent_of_the_clean": {"r²SCAN": -8, "PBEsol": -7, "LAK": -8}, "agreement": "All 3 methods with a value have it lower the resistance, by 7% to 8%.", "in_r²SCAN": {"guest's_neighbours_within_1.25_times_its_shortest_bonds_A": {"Al": [2.44, 2.69, 2.76, 2.81], "Ru": [2.5, 2.5, 2.79, 2.79], "Zn": [2.98, 2.98]}, "widening_over_the_clean_boundary_A": 0.02, "grains'_slide_from_the_start_A": 0.01, "largest_change_in_a_distance_under_3.5_A_from_the_start_A": 0.26, "guest's_Bader_charge_e": 0.01}, "notes_on_the_results": {"doubts": ["In r²SCAN and PBEsol and LAK this cell or the clean one lacks the second, refined self-consistent run, so their difference is less sure.", "In the transmission's longer slab r²SCAN leaves a force of 0.11 eV/Å on a relaxed atom."]}}], "the_boundary": {"about": "In r²SCAN, for the clean boundary in the periodic bicrystal. A bond joins unlike atoms within 3.23 Å. An atom is disturbed if its neighbours lie, as a root mean square, over a tenth of the shortest bond from their places in either grain.", "lattice_constants_A": [2.983, 2.983, 2.983], "energy_J_m2": 1.424, "excess_volume_A3_per_A2": 0.25, "repeat's_area_A2": 28.1, "the_boundary's_plane_is": "no mirror or glide plane", "disturbed_atoms_per_nm2": 42.6, "net_bonds_missing_per_nm2": 21.3, "shortest_distances_A": {"bicrystal": {"Al–Al": 2.65, "Al–Ru": 2.41, "Ru–Ru": 2.57}, "bulk": {"Al–Al": 2.98, "Al–Ru": 2.58, "Ru–Ru": 2.98}}}, "structure_at_3.55_guests_per_nm2": {"guest's_place_among_the_atoms_between_counted_from_0": 19, "repeat_in_the_plane_A": [[2.983, 0.0, 0.0], [0.0, 9.4332, 0.0]], "lower_crystal": {"fills_the_heights_below_A": 3.125, "vectors_A": [[2.983, 0.0, 0.0], [0.0, 9.4332, 0.0], [0.0, -2.83, 0.9433]], "atoms_A": [["Ru", -1.491, 6.691, 4.54], ["Al", 0.001, 5.748, 6.427]]}, "atoms_between_A": [["Al", 0.001, 4.799, 3.599], ["Ru", 1.492, 0.085, 3.594], ["Al", 0.001, 1.976, 4.537], ["Ru", 1.492, 6.691, 4.527], ["Al", 0.001, 8.574, 5.493], ["Ru", 1.492, 3.86, 5.492], ["Al", 0.001, 5.761, 6.407], ["Ru", 1.492, 1.039, 6.419], ["Al", 0.001, 2.914, 7.384], ["Ru", 1.492, 7.622, 7.379], ["Ru", 1.492, 4.823, 8.291], ["Al", 0.001, 0.094, 8.285], ["Ru", 1.492, 1.994, 9.311], ["Al", 0.001, 6.614, 9.305], ["Al", 0.001, 3.933, 10.082], ["Ru", 1.492, 8.489, 10.157], ["Al", 0.001, 0.825, 10.962], ["Ru", 1.493, 5.651, 11.358], ["Al", 0.001, 7.723, 11.979], ["Zn", 0.001, 2.729, 12.487], ["Ru", 1.493, 0.436, 13.039], ["Al", 0.001, 5.342, 13.378], ["Ru", 1.493, 3.58, 14.309], ["Al", 0.001, 8.411, 14.504], ["Al", 0.001, 1.662, 15.09], ["Ru", 1.493, 6.465, 15.099], ["Al", 0.001, 4.602, 16.155], ["Ru", 1.493, 9.342, 16.207], ["Ru", 1.493, 2.69, 17.048], ["Al", 0.001, 7.401, 17.069], ["Ru", 1.493, 5.545, 18.019], ["Al", 0.002, 0.851, 18.071], ["Al", 0.002, 3.648, 18.94], ["Ru", 1.493, 8.365, 18.963], ["Al", 0.002, 6.481, 19.912], ["Ru", 1.493, 1.777, 19.926], ["Al", 0.002, 9.313, 20.852], ["Ru", 1.493, 4.594, 20.851]], "upper_crystal": {"fills_the_heights_above_A": 21.325, "vectors_A": [[-2.983, 0.0, 0.0], [0.0, -9.4332, 0.0], [0.0, 2.83, 0.9433]], "atoms_A": [["Ru", 1.493, 2.713, 17.08], ["Al", 0.002, 3.656, 18.966]]}}, "run_times": ["r²SCAN relaxation between two leads, in our DFT code (66 atoms): 15 s on one H200.", "r²SCAN relaxation of a bicrystal and its third vector, in our DFT code (156 atoms): 176 s on 32 vCPUs (AMD EPYC 9755).", "r²SCAN relaxation of a bicrystal and its third vector, in our DFT code (156 atoms): 15 s on one H200.", "r²SCAN relaxation between two leads, in our DFT code, 2 runs (66 to 198 atoms): 156 to 213 s each on 32 vCPUs (Intel Xeon).", "r²SCAN transmission in our DFT code, 2 runs (102 to 306 atoms): 42 to 284 s each on one H100.", "PBEsol transmission in our DFT code (306 atoms): 234 s on one H100.", "LAK transmission in our DFT code (306 atoms): 364 s on one H100.", "PBEsol transmission in our DFT code, 2 runs (102 atoms): 696 to 1,424 s each on 32 vCPUs (AMD EPYC 9755, Intel Xeon).", "LAK transmission in our DFT code, 2 runs (102 atoms): 1,128 to 1,365 s each on 32 vCPUs (AMD EPYC 9755, Intel Xeon).", "r²SCAN relaxation of a bicrystal and its third vector, in our DFT code, 2 runs (52 atoms): 48 to 154 s each on 16 vCPUs (AMD EPYC, Intel Xeon Platinum 8259CL).", "r²SCAN transmission in our DFT code (102 atoms): 1,677 s on 32 vCPUs (Intel Xeon)."]}